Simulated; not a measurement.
{"film": "amorphous In–Ga–Zn oxide (In:Ga:Zn = 4:1:1)", "defect": "one H in an oxygen vacancy", "method": "Plane-wave PAW DFT in VASP 6.6.1, with the potentials In_d, Ga_d_GW, Zn, O and H, at 450 eV, in a periodic amorphous cell of about 72 metal atoms, made self-consistent at the one k-point (¼, ¼, ¼). Each run begins with a rough one in PBEsol, which in a charged cell gives a BRMIX warning, as it starts from neutral atoms. Every run is a single point at a structure that r²SCAN relaxed in our DFT code, in a cell that a learned potential had quenched. A defect's structure is a minimum from a search about one site. It needn't be the lowest there, nor its charge the stable one. The cell has one defect for about 100 O, and a uniform background cancels any charge. Its O are matched to the perfect film's by the least movement, which also names any vacant site, and a distance from the defect is from the nearest of that site and its H. r²SCAN and LAK are meta-GGAs, and HSE06 is a screened hybrid. A quadrupole coupling, as NMR sees it, is C_Q = eQV_zz/h, where V_zz is the largest principal value in size of the electric field gradient at the nucleus, with the atoms at rest and no spin. η is that tensor's asymmetry, from 0 to 1, and near 1 the sign of C_Q means little. Q is 2.85783 for ²H, −25.58 for ¹⁷O, 772 for ¹¹⁵In, 107 for ⁷¹Ga and 122 for ⁶⁷Zn, in mb (Pyykkö, Mol. Phys. 116, 1328, 2018), the last good to 8%. The cores are frozen, so their polarisation is left out. The atoms described are any H, any hydroxyl's O, the nearest metal to any H on metal and, where electrons are trapped, the nearby metal or pair of metals whose spheres gain most s electrons in r²SCAN. Beside an H, those must also match the metals that hold the electrons in our DFT code. If that leaves no O or no metal, the most changed one is added, which is that within 4 Å whose 1s level the defect moves most, up or down. In, Ga and Zn count as bonded to O within 2.65, 2.35 and 2.5 Å, and to H within 2.45, 2.2 and 2.25, and H to O within 1.3.", "film's_making": "The film is modelled by 7 cubic, periodic and stoichiometric cells of 174 atoms, with no surface and no hydrogen of their own. A learned potential cooled each from a melt, at 10 K/ps from 1,900 to 700 K, at no pressure. 1 more of this film's cells was dropped for beginning to crystallise. r²SCAN relaxed the cells to zero pressure, though a cube keeps a shear stress of about 1 GPa, and aged them: it put a vacancy (neutral, and +2) or a proton at each O, or a hydride beside each metal atom, relaxed, undid that and relaxed again, and kept any form that was over 0.04 eV lower with no O–O or metal–metal bond. A wider search can still find lower ones. A sputtered or ALD film isn't made so, and its structure may differ.", "known_errors": "Against PySCF's r²SCAN with all electrons in 11 small molecules, the gradients at In, Ga and Zn were on average 10 to 12% too small with the usual potentials, and 2 to 4% with semicore ones, which free the next s and p shells. With either they were about 4% too small at O, and 3% too large at H. In four cells of amorphous InGaZnO₄, semicore potentials raised In's by 10%, Ga's by 9% and Zn's by 4%. No value here is corrected for that. In five defects' cells with the usual potentials, a cutoff of 600 eV or four k-points moved an element's in r²SCAN by under 1% on average. No larger cell was tried, and no second code has repeated a film.", "lab_check": "Against seven measured couplings of Zn, Ga and O in crystalline oxides and hydroxides, r²SCAN's median miss was 20%, which misses our bar of 15%, LAK's 20% and HSE06's 18%. r²SCAN's were 20 to 26% too small at three Ga, 43% at the one Zn, and up to 17% too large at three O. With semicore potentials, which we tried afterwards, its median miss was 18%. We found none at In or H, or in a film.", "series": "Quadrupole couplings: single H atoms in oxygen vacancies in amorphous In–Ga–Zn oxide (In:Ga:Zn = 4:1:1)", "cell": {"name": "cell 7, site 164", "atoms_with_no_defect": "In48 Ga12 Zn12 O102", "side_Å": 13.24, "film's_density_g/cm³": 6.37}, "charge": "−1", "hydrogen_is": "H on metal", "metals_about_the_vacant_site_in_the_perfect_film": "In2GaZn", "atoms_within_4_Å_of_the_defect_or_described_below,_by_their_numbers_in_this_cell,_xyz_in_Å": "the vacant site: 0.08 -0.47 0.74; H 173: 0.00 0.00 0.00; O 78: 0.30 -1.57 2.10; In 8: 1.09 1.39 -0.14; Zn 60: -0.04 0.27 2.62; In 37: -1.77 -1.57 0.87; O 148: -1.98 0.39 1.82; Ga 58: 2.13 -1.68 1.59; O 97: 2.79 -0.14 0.58; O 92: -0.92 2.57 -0.19; O 89: -0.94 -2.52 -0.78; O 160: 1.10 1.67 2.37; Ga 50: -2.34 1.69 0.51; O 144: 1.41 1.44 -2.26; O 153: -2.96 0.53 -0.80; O 147: 2.21 -2.75 0.00; O 111: -0.97 -0.43 -3.10; O 127: 1.63 -1.33 -2.58; Ga 55: 0.79 0.12 -3.35; Zn 69: 0.62 -3.69 -0.55; Ga 49: -1.45 -2.09 -2.47; Zn 64: -2.30 0.80 -2.64; O 128: -1.04 -0.35 4.23; O 103: -1.94 -3.09 2.36; In 28: 3.27 -1.14 -1.32; O 131: 1.83 3.27 0.18; In 13: -0.64 -2.45 3.95; In 36: 3.54 -1.78 4.04", "about_this_form": ["In r²SCAN this form's highest filled level lies over the conduction edge or within 0.3 eV of it, so in a larger cell the band may take its electrons.", "The perfect film here is a lower form of the cell, to which the search for this defect led.", "Its H is bonded as at charge +1, and metals nearby trap the two further electrons. Except in Ga-rich films with no In, such forms nearly always lie over their site's form at +1 in HSE06, even with the Fermi level at the conduction edge."], "nuclei": [{"nucleus": "²H of atom 173", "is": "an H on metal", "neighbours_(and_how_many_O_each_metal_has)": "In at 1.77 Å (5 O); nearest O at 2.64 and 2.72 Å", "C_Q_MHz": {"r²SCAN": 0.056, "LAK": 0.059, "HSE06": 0.057}, "η": {"r²SCAN": 0.01, "LAK": 0.01, "HSE06": 0.01}}, {"nucleus": "¹⁷O of atom 148", "is": "the most changed O within 4 Å", "neighbours_(and_how_many_O_each_metal_has)": "Ga at 1.89 Å (4 O), Ga at 1.97 Å (4 O), Zn at 2.10 Å (4 O), In at 2.19 Å (5 O)", "from_the_defect_Å": 2.48, "in_the_perfect_film": "Ga at 1.86 Å (4 O), Ga at 1.95 Å (4 O), Zn at 2.05 Å (4 O), In at 2.26 Å (6 O)", "moved_from_there_Å": 0.22, "in_the_perfect_film_in_r²SCAN": {"C_Q_MHz": -2.51, "η": 0.38}, "C_Q_MHz": {"r²SCAN": 2.59, "LAK": 2.42, "HSE06": 2.76}, "η": {"r²SCAN": 0.48, "LAK": 0.51, "HSE06": 0.44}}, {"nucleus": "¹¹⁵In of atom 8", "is": "the nearest metal to an H on metal", "neighbours": "O at 2.05, 2.15, 2.33, 2.40 and 2.52 Å; H at 1.77 Å; nearest metal Zn at 3.18 Å", "from_the_defect_Å": 1.77, "in_the_perfect_film": "O at 2.06, 2.13, 2.24, 2.28, 2.28 and 2.42 Å; nearest metal Zn at 3.07 Å", "moved_from_there_Å": 0.1, "in_the_perfect_film_in_r²SCAN": {"C_Q_MHz": -145, "η": 0.89}, "C_Q_MHz": {"r²SCAN": -456, "LAK": -453, "HSE06": -475}, "η": {"r²SCAN": 0.35, "LAK": 0.35, "HSE06": 0.36}}, {"nucleus": "¹¹⁵In of atom 36", "is": "a metal with a share of the trapped electrons", "neighbours": "O at 2.20, 2.21, 2.23 and 2.34 Å; nearest metal Ga at 2.82 Å", "from_the_defect_Å": 4.95, "in_the_perfect_film": "O at 2.09, 2.15, 2.16, 2.25 and 2.28 Å; nearest metal Zn at 3.05 Å", "moved_from_there_Å": 0.2, "s_electrons_gained_in_r²SCAN": 0.09, "in_the_perfect_film_in_r²SCAN": {"C_Q_MHz": -181, "η": 0.13}, "C_Q_MHz": {"r²SCAN": 175, "LAK": 181, "HSE06": 188}, "η": {"r²SCAN": 0.65, "LAK": 0.72, "HSE06": 0.68}}, {"nucleus": "⁷¹Ga of atom 58", "is": "a metal with a share of the trapped electrons", "neighbours": "O at 1.91, 1.92 and 1.95 Å; nearest metal In at 2.82 Å", "from_the_defect_Å": 2.52, "in_the_perfect_film": "O at 1.82, 1.85, 1.88 and 1.90 Å; nearest metal Zn at 3.02 Å", "moved_from_there_Å": 0.72, "s_electrons_gained_in_r²SCAN": 0.09, "in_the_perfect_film_in_r²SCAN": {"C_Q_MHz": 19.3, "η": 0.56}, "C_Q_MHz": {"r²SCAN": 13.2, "LAK": 14.1, "HSE06": 13.9}, "η": {"r²SCAN": 0.84, "LAK": 0.92, "HSE06": 0.86}}], "other_atoms_within_4_Å": {"columns": "the atom (and its neighbours), its distance from the defect in Å, C_Q in MHz in the perfect film in r²SCAN, the same here in r²SCAN, LAK and HSE06, and η here in r²SCAN", "rows": ["O 78 (In2GaZn, was In2Ga) 1.76 5.70 -2.42 -2.25 -2.51 0.47", "Zn 60 (4 O) 2.02 33.4 -31.7 -32.0 -33.2 0.69", "In 37 (5 O, was 6 O) 2.16 -143 -106 -106 -111 0.81", "O 97 (In3Ga) 2.73 2.05 2.56 2.41 2.59 0.50", "O 92 (In2Ga) 2.74 5.32 4.78 4.43 5.03 0.26", "O 89 (InGaZn) 2.75 5.51 5.87 5.46 6.09 0.37", "O 160 (In3Zn) 2.87 3.16 3.83 3.57 4.04 0.43", "Ga 50 (4 O) 2.94 17.7 14.5 14.3 15.0 0.49", "O 144 (InGaZn) 3.03 5.24 4.58 4.26 4.78 0.65", "O 153 (InGaZn, was In2GaZn) 3.11 2.24 4.17 3.95 4.35 0.23", "O 147 (InGaZn2) 3.20 2.96 2.37 -2.29 2.42 0.99", "O 111 (Ga2Zn) 3.28 5.14 5.11 4.73 5.31 0.60", "O 127 (InGaZn) 3.33 5.02 5.15 4.83 5.34 0.50", "Ga 55 (4 O) 3.45 12.7 13.8 13.8 14.4 0.52", "Zn 69 (4 O) 3.51 12.9 14.3 14.7 14.6 0.86", "Ga 49 (4 O) 3.55 -10.2 11.5 11.5 12.0 0.72", "Zn 64 (4 O) 3.59 -22.4 -23.1 -23.2 -23.8 0.98", "O 128 (In2GaZn) 3.66 -2.27 -1.85 -1.80 -1.96 0.31", "O 103 (In2Ga) 3.68 5.61 4.53 4.24 4.72 0.41", "In 28 (6 O) 3.71 -172 165 164 173 0.85", "O 131 (In3) 3.76 4.62 5.14 4.68 5.46 0.26", "In 13 (6 O) 3.83 -154 170 167 179 0.76"]}, "run_times": ["r²SCAN ground state, with core levels and field gradients, in VASP, 2 runs (174 atoms): 642 to 687 s each on 16 vCPUs (AMD EPYC).", "LAK ground state, with core levels and field gradients, in VASP (174 atoms): 974 s on 16 vCPUs (AMD EPYC).", "HSE06 ground state, with core levels and field gradients, in VASP (174 atoms): 2,718 s on 16 vCPUs (Intel Xeon)."]}